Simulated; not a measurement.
{"material": "amorphous C₄₄B₃₅Si₂₁ at 2.629 g/cm³", "family": "covalent amorphous films", "design": {"base": "C", "second": "Si", "second_percent": 21, "third": "B", "third_percent": 35, "fourth": null, "fourth_percent": 0, "packing": 98}, "nominal_atomic_percent": {"B": 35.0, "C": 44.0, "Si": 21.0}, "method": "One cell of this glass, which learned potentials quenched from the melt and DFT then relaxed. One cell's values scatter about the glass's. Springs hindered gas molecules from forming while it was hot, and where there is Si they also hinder any O from bonding to C or H. The density is an input. So fast a quench leaves far more dangling bonds than a real film has, and the composition may really crystallise or unmix. VASP then calculated the cells in r²SCAN+rVV10 at one k-point, without spin. A cell counts as relaxed if no force is over 0.15 eV/Å. A learned potential proposes how the ions follow a strain or a field, and directions in which it slides are pinned. That can leave one cell's modulus a fifth too high. The moduli are Voigt's averages, an upper bound. Neighbours are counted within 0.4 Å of the sum of their covalent radii but not across four-membered rings, and their means are over the atoms other than hydrogen. The mean bond length averages each kind of bond's median, and leaves out bonds to hydrogen. The formation energy is from the elements' crystals and molecules, whose runs had their own cutoff and k-meshes, with no correction. The electrons' responses are plain r²SCAN's. The spectrum is of independent electrons on a finer mesh, with the empty bands raised by HSE06's shift. The index is at 633 nm, from ε∞ in a finite field, with that spectrum's dispersion. A defect's absorption can pull a cell's index below √ε∞.", "check_against_measurements": {"summary": "Against measurements on deposited films, at their measured densities, this method's mean error, and its root-mean-square error in a change, were: Young's modulus 15% high and 31% (9 cases, and 4 with no value); index 31% high and 76% (10 cases, and 7 with no value); dielectric constant κ 4% low and 23% (13 cases, and 1 with no value). Over amorphous materials of all sorts, they were 1% high and 2% for 50 bond lengths, and 1% high and 13% for 53 coordination numbers. The index did no better than predicting no change. No formation energy or thermal conductivity was compared.", "properties": {"Young's modulus": {"bar": "missed, with an error in a change of 31%, against a bar of 22% and 143% for predicting no change", "least_change_taken_as_resolved": "37%"}, "dielectric constant κ": {"bar": "missed, with an error in a change of 23%, against a bar of 15% and 40% for predicting no change", "least_change_taken_as_resolved": "27%"}, "mean bond length": {"bar": "missed, with an error in a change of 2.7% among films, against a bar of 2% and 22% for predicting no change", "least_change_taken_as_resolved": "4%"}, "mean coordination number": {"bar": "missed, with an error in a change of 13% (15% among films), against a bar of 10% and 69% for predicting no change", "least_change_taken_as_resolved": "17%"}}, "failed": {"refractive index": "an error in a change of 76%, against a bar of 3.5% and 18% for predicting no change"}}, "atoms_in_the_cell": {"B": 36, "C": 45, "Si": 21}, "density_g_per_cm3": 2.629, "youngs_modulus_gpa": 308.988, "mean_coordination": 3.784, "mean_bond_length_angstrom": 1.742, "formation_energy_ev_per_atom": 0.167, "pressure_gpa": -4.064, "bulk_modulus_gpa": 188.272, "shear_modulus_gpa": 125.966, "failures": [], "structure_from_the_learned_potential": {"cubic_cell_side_angstrom": 9.864, "positions_angstrom": {"B": [[5.017, 2.457, 0.678], [2.209, 2.602, 2.713], [9.716, 0.281, 0.436], [9.706, 3.948, 3.478], [6.104, 3.407, 7.314], [2.805, 6.591, 4.484], [8.742, 5.726, 1.827], [6.834, 1.702, 2.474], [4.401, 1.781, 8.337], [2.422, 3.708, 0.159], [5.749, 9.52, 4.327], [0.187, 4.398, 8.41], [7.964, 4.318, 5.833], [3.67, 1.013, 5.493], [0.689, 7.449, 0.756], [8.582, 1.684, 6.054], [1.34, 2.341, 5.422], [9.675, 7.066, 7.389], [8.421, 3.886, 8.494], [8.502, 2.739, 3.737], [8.295, 9.485, 4.956], [3.115, 2.095, 7.283], [5.19, 7.627, 6.095], [1.075, 4.249, 4.628], [4.783, 5.054, 9.534], [7.036, 4.189, 0.575], [1.447, 5.025, 1.586], [0.937, 5.337, 6.02], [1.516, 8.9, 8.348], [3.995, 4.093, 7.704], [7.531, 7.912, 3.019], [8.52, 5.851, 4.306], [3.182, 2.967, 8.667], [8.189, 8.818, 0.734], [3.432, 8.682, 6.75], [4.774, 7.346, 3.483]], "C": [[2.407, 0.957, 2.543], [0.331, 1.68, 6.411], [4.911, 3.887, 3.91], [4.69, 6.396, 2.207], [1.745, 6.416, 0.661], [9.725, 8.525, 1.18], [7.417, 4.3, 7.456], [8.328, 1.749, 2.572], [2.599, 3.926, 1.771], [1.295, 0.318, 9.346], [2.165, 7.648, 3.327], [5.227, 0.939, 5.134], [4.971, 8.804, 7.145], [0.694, 5.699, 7.597], [1.072, 2.808, 3.879], [9.79, 9.508, 4.281], [7.869, 0.308, 6.37], [4.768, 8.926, 3.309], [5.962, 1.339, 1.214], [3.945, 8.854, 0.623], [7.137, 8.641, 4.375], [2.753, 7.904, 8.039], [9.554, 4.904, 5.082], [7.592, 5.644, 0.747], [3.325, 4.713, 8.963], [2.267, 5.185, 5.04], [8.255, 0.009, 9.449], [3.734, 2.004, 9.807], [2.851, 2.296, 5.739], [4.4, 6.826, 4.938], [5.458, 3.97, 0.658], [8.679, 6.799, 3.064], [9.852, 4.602, 1.993], [9.496, 1.432, 1.652], [4.942, 4.261, 6.575], [7.797, 2.799, 5.153], [0.978, 3.388, 9.331], [7.236, 5.582, 5.052], [7.975, 3.108, 9.8], [8.092, 7.273, 7.501], [5.442, 6.47, 9.189], [2.769, 9.562, 5.59], [6.96, 8.383, 1.609], [5.95, 1.896, 8.001], [0.375, 8.578, 7.322]], "Si": [[6.028, 0.525, 6.733], [9.57, 3.112, 0.824], [5.434, 9.459, 1.631], [7.139, 7.242, 5.869], [2.789, 0.525, 0.636], [1.217, 1.846, 8.162], [7.09, 1.505, 9.505], [6.104, 2.383, 4.239], [0.602, 1.041, 3.125], [5.482, 5.278, 5.064], [3.593, 3.848, 5.25], [6.183, 6.769, 1.04], [2.159, 6.217, 8.601], [4.415, 4.515, 2.224], [4.435, 8.04, 8.807], [0.267, 8.013, 3.097], [3.136, 7.354, 1.635], [0.924, 9.695, 5.891], [3.008, 9.337, 3.702], [8.525, 9.112, 7.78], [7.167, 5.982, 8.497]]}}, "structure_relaxed_by_dft": {"cubic_cell_side_angstrom": 9.864, "positions_angstrom": {"B": [[4.969, 2.48, 0.698], [2.249, 2.578, 2.778], [9.683, 0.255, 0.427], [9.762, 3.977, 3.386], [6.092, 3.322, 7.396], [2.9, 6.57, 4.434], [8.745, 5.705, 1.779], [6.858, 1.718, 2.515], [4.242, 1.824, 8.363], [2.449, 3.208, 0.388], [5.718, 9.499, 4.379], [0.23, 4.341, 8.384], [7.634, 4.223, 5.987], [3.635, 1.023, 5.521], [0.717, 7.442, 0.763], [8.572, 1.658, 6.077], [1.333, 2.331, 5.422], [9.68, 7.019, 7.388], [8.468, 3.823, 8.512], [8.527, 2.864, 3.759], [8.262, 9.478, 4.96], [3.022, 2.048, 7.348], [5.216, 7.598, 6.097], [1.211, 4.374, 4.522], [4.788, 5.1, 9.521], [7.022, 4.165, 0.565], [1.479, 5.011, 1.527], [1.006, 5.393, 5.952], [1.478, 8.879, 8.359], [4.197, 4.672, 7.464], [7.483, 7.871, 3.06], [8.548, 5.791, 4.285], [2.984, 3.224, 8.612], [8.168, 8.794, 0.779], [3.404, 8.712, 6.753], [4.776, 7.355, 3.467]], "C": [[2.412, 0.95, 2.566], [0.301, 1.646, 6.383], [4.944, 3.837, 3.863], [4.677, 6.397, 2.196], [1.779, 6.396, 0.621], [9.705, 8.474, 1.184], [7.367, 4.238, 7.555], [8.331, 1.776, 2.633], [2.602, 3.888, 1.788], [1.234, 0.265, 9.368], [2.167, 7.619, 3.309], [5.186, 0.95, 5.159], [4.945, 8.791, 7.133], [0.716, 5.666, 7.561], [1.139, 2.86, 3.886], [9.748, 9.489, 4.274], [7.826, 0.313, 6.396], [4.762, 8.933, 3.334], [5.918, 1.379, 1.267], [3.939, 8.89, 0.615], [7.097, 8.576, 4.442], [2.734, 7.927, 8.031], [0.005, 5.228, 4.793], [7.581, 5.634, 0.723], [3.454, 4.805, 8.697], [2.434, 5.185, 5.052], [8.212, 9.847, 9.473], [3.624, 2.138, 0.003], [2.823, 2.309, 5.788], [4.498, 6.816, 4.904], [5.444, 3.987, 0.631], [8.623, 6.754, 3.051], [0.026, 4.614, 1.905], [9.506, 1.414, 1.646], [5.073, 4.21, 6.47], [7.824, 2.838, 5.224], [1.095, 3.3, 9.273], [7.324, 5.509, 5.116], [7.995, 3.089, 9.817], [8.109, 7.236, 7.543], [5.44, 6.521, 9.214], [2.744, 9.546, 5.582], [6.935, 8.376, 1.645], [5.834, 1.877, 8.073], [0.354, 8.554, 7.322]], "Si": [[5.977, 0.518, 6.755], [9.599, 3.075, 0.826], [5.403, 9.484, 1.665], [7.139, 7.191, 5.93], [2.734, 0.519, 0.652], [1.207, 1.713, 8.116], [7.042, 1.49, 9.562], [6.108, 2.345, 4.266], [0.572, 1.077, 3.141], [5.553, 5.252, 4.937], [3.663, 3.789, 5.254], [6.174, 6.775, 1.06], [2.182, 6.231, 8.56], [4.424, 4.503, 2.193], [4.417, 8.067, 8.803], [0.245, 7.967, 3.1], [3.146, 7.354, 1.603], [0.893, 9.664, 5.886], [2.995, 9.331, 3.714], [8.499, 9.102, 7.788], [7.177, 5.976, 8.581]]}}, "run_times": ["melt and quenches on learned NEPs in LAMMPS, and an anneal on PET-MAD-S 1.6, 6 runs (98 to 102 atoms): 5,032 to 5,472 s each on 4 vCPUs (AMD EPYC).", "r²SCAN+rVV10 relaxation in VASP, 5 runs (98 to 102 atoms): 226 to 673 s each on 16 vCPUs (AMD EPYC, Intel Xeon).", "r²SCAN response to a field in VASP, 3 runs (98 to 102 atoms): 390 to 715 s each on 16 vCPUs (AMD EPYC, Intel Xeon).", "r²SCAN+rVV10 force constants in VASP, 3 runs (98 to 102 atoms): 299 to 571 s each on 16 vCPUs (AMD EPYC, Intel Xeon).", "r²SCAN+rVV10 elastic constants in VASP, 5 runs (98 to 102 atoms): 493 to 1,121 s each on 16 vCPUs (AMD EPYC, Intel Xeon).", "HSE06 levels in VASP, 3 runs (98 to 102 atoms): 43 to 81 s each on 16 vCPUs (AMD EPYC).", "r²SCAN optical spectrum in VASP, 3 runs (98 to 102 atoms): 149 to 278 s each on 16 vCPUs (AMD EPYC, Intel Xeon)."]}